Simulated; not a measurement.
{"formula": "K5AgO2Cl2", "space_group": "Cmmm", "property": "band gap", "method": {"name": "HSE06, without phonons or spin–orbit coupling, but for the values that name the coupling", "program": "dft", "known_error": "In our tests on 80 compounds of Cu or Ag, HSE06 missed the measured gap by 0.35 eV on average, and was usually too narrow."}, "notes": ["HSE06's band edges were sought on its k-mesh, at points where the ground state's bands lie at or near their edges, and where its own levels pointed to a narrower gap. So a place that symmetry doesn't fix is usually taken from those bands, and is only rough.", "Coordinates of k are in the reciprocal axes of the conventional cell."], "values": {"band_gap_eV": 3.31, "gap_type": "indirect", "valence_top_at": "near k = (0.53, 0.13, 0)", "conduction_bottom_at": "Γ", "least_direct_gap_eV": 3.42, "least_direct_gap_at": "Γ", "band_gap_with_spin_orbit_eV": 3.3}, "structure": {"cell": {"a": 9.004, "b": 10.494, "c": 5.209}, "sites": [["K", "2a", 0, 0, 0], ["K", "4e", 0.25, 0.25, 0], ["K", "4h", 0.28, 0, 0.5], ["Ag", "2b", 0.5, 0, 0], ["O", "4g", 0.2763, 0, 0], ["Cl", "4j", 0, 0.2011, 0.5]], "relaxed_in": "r²SCAN+rVV10", "starting_structure": "a calculated one, made by putting other elements into a structure from the Materials Project or the Crystallography Open Database and relaxing it with the learned potential PET-OMat"}, "ground_state": {"method": "r²SCAN+rVV10", "program": "dft", "energy_above_hull_meV_per_atom": 5, "band_gap_eV": 2.34, "magnetic_order": "none"}, "notes_on_the_results": {"notes": ["The gap with spin–orbit coupling is HSE06's, less the 0.01 eV that the coupling takes from the gap in r²SCAN on this structure."]}, "run_times": {"this_property": ["HSE06 single point with band energies (10 atoms, 54 k-points, bands at 4 k-points): 11 s on 16 vCPUs (AMD EPYC).", "r²SCAN single point, 2 runs (10 atoms): 12 s (48 k-points) and 12 s (144 k-points) on 4 vCPUs.", "r²SCAN single point with band energies, 2 runs (10 atoms, 48 k-points): 9 s (bands at 20 k-points) and 24 s (bands at 68 k-points) on 4 vCPUs (AMD EPYC).", "r²SCAN+SOC single point with band energies (10 atoms, 48 k-points, with a search for the band edges over many further k-points): 6 s on 16 vCPUs (AMD EPYC).", "Together these used 8.3 vCPU-minutes.", "Of these, the runs added for a study of the band edges with spin–orbit coupling (methods run: r²SCAN, r²SCAN+SOC) used 5.4 vCPU-minutes.", "A calculation may also rest on runs that weren't added for it."]}}